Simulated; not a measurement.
{"formula": "CdC6O4Cl2·3H2O", "space_group": "C2/c", "property": "band gap under pressure", "method": {"name": "r²SCAN+rVV10, from cells of slightly less and more volume with the shape and atoms relaxed, at 0 K", "program": "dft", "known_error": "In our tests of r²SCAN on nine mostly stiff crystals without moments, the gap's dE/d ln V was on average 1.0 eV from the measured one and its dE/dP 7 meV per GPa, though a soft crystal's error per GPa can be many times that."}, "notes": ["Its molecules, chains or layers are only weakly bound to one another, so the modulus, and any slope per GPa, is rough.", "The remaining notes are on the crystal's structure and ground state.", "The gap of an oxide of Zn, Cd, In or tetravalent Sn in r²SCAN+rVV10 is often half the real one."], "caution": "Some of these results are doubtful; see the notes after them.", "values": {"gap_slope_with_pressure_meV_per_GPa": -26.8, "gap_slope_with_log_volume_eV": 0.64, "least_direct_gap_slope_with_log_volume_eV": 0.01, "hydrostatic_bulk_modulus_GPa": 23.9}, "structure": {"cell": {"a": 4.727, "b": 14.462, "c": 14.026, "beta": 91.37}, "sites": [["Cd", "4e", 0, 0.1089, 0.25], ["H", "8f", 0.1244, 0.2004, 0.7896], ["H", "8f", 0.1015, 0.4981, 0.8552], ["H", "8f", 0.1839, 0.0706, 0.6929], ["C", "8f", 0.0369, 0.3197, 0.4813], ["C", "8f", 0.0624, 0.2462, 0.4178], ["C", "8f", 0.2006, 0.325, 0.5655], ["O", "4e", 0, 0.8386, 0.25], ["O", "8f", 0.0995, 0.2331, 0.1533], ["O", "8f", 0.1644, 0.3837, 0.6298], ["O", "8f", 0.2155, -0.0065, 0.173], ["Cl", "8f", 0.2239, 0.4014, 0.0405]], "relaxed_in": "r²SCAN+rVV10", "starting_structure": "a measured one from the Crystallography Open Database"}, "ground_state": {"method": "r²SCAN+rVV10", "program": "dft", "energy_above_hull_meV_per_atom": 218, "band_gap_eV": 1.37, "magnetic_order": "none"}, "notes_on_the_results": {"notes": ["With 2% less and more volume (steps of 0.02 in ln V), and the shape and atoms relaxed, the pressure changes by +0.52 and −0.44 GPa, which is a bulk modulus of 23.9 GPa. Each 1% of volume changes a by 0.38%, b by 0.27% and c by 0.36%, and the angles too.", "The r²SCAN+rVV10 gap changes by −13 meV when squeezed and by +13 meV when stretched, so dE/d ln V is 0.64 eV and dE/dP is −26.8 meV per GPa.", "The least direct gap changes by 0 meV when squeezed and by 0 meV when stretched, so its dE/d ln V is 0.01 eV and its dE/dP is −0.3 meV per GPa.", "Its elastic constants didn't settle whether the structure is mechanically stable, and these results are for it with its symmetry kept.", "A slope of under 1 eV in the volume is within the method's error, so even its sign is unsure.", "The remaining notes are on the crystal's structure and ground state.", "Its volume ends 5% smaller than in the measured structure from which it began. The calculation leaves out thermal and zero-point expansion."]}, "run_times": {"this_property": ["r²SCAN+rVV10 relaxation in a fixed cell, 9 runs (44 atoms, 80 k-points): from 17 s (1 step) to 44 s (6 steps) on 16 vCPUs (AMD EPYC), summing to 5.0 min.", "r²SCAN+rVV10 single point with band energies, 3 runs (44 atoms, 24 k-points): from 12 s (bands at 28 k-points) to 18 s (bands at 54 k-points) on 16 vCPUs (AMD EPYC), summing to 43 s.", "Together these used 91 vCPU-minutes."]}}